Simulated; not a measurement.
{"material": "AlN with Mg on 16.7% of the cation sites and Ti on 16.7% of the cation sites, as a (0001) film at 0% biaxial strain", "series": ["AlN with n Mg on cation sites and n Ti on cation sites, in a cell of 48 formula units, as a film at 0% strain: the number n changes", "AlN with 8 X on cation sites and 8 Ti on cation sites, in a cell of 48 formula units, as a film at 0% strain: the element X changes", "AlN with 8 Mg on cation sites and 8 X on cation sites, in a cell of 48 formula units, as a film at 0% strain: the element X changes", "AlN with 8 Mg on cation sites and 8 Ti on cation sites, in a cell of 48 formula units, as a film: the strain changes"], "method": "Plane-wave PAW DFT in our DFT code, with static nuclei, in a neutral periodic cell of 48 formula units, Al32Mg8Ti8N48. Structures were searched with the learned potential PET-MAD, which also proposed the steps, and relaxed on r²SCAN+rVV10's forces at the k-point (¼, ¼, ¼). Values in r²SCAN, PBEsol and LDA are each relaxed again in that functional, on its own lattice, and HSE06's are single points on the r²SCAN+rVV10 structures. Energies, gaps and charges are taken on four k-points that include Γ, after a search for lower electronic states, which also tries spin in the main method, and in the others if the gap is narrow. A gap is between the last filled and the first empty level there, a defect's included. The smooth cutoff is centred at 570 eV, or 510 eV in HSE06. The film is a bulk cell with no surfaces, whose plane is held at this strain from the same composition's stress-free wurtzite phase (positive is tensile). Its height is free. The cations are in one fixed quasi-random arrangement. Coordinations are Hoppe's effective ones, with their weighted bond lengths. The layered structure is the wurtzite's own cell, relaxed with each column's mean buckling held at zero, so it needn't be a minimum. Two cells' levels are lined up by the mean electrostatic potential at their N atoms. There is no vibrational, surface or interface energy.", "known_errors": ["The checks against measurements give mean differences, for r²SCAN+rVV10 unless another method is named. Our marks were set beforehand. A value's is in brackets, and changes between compositions or stresses have to be within 50% of their size, with 80% going the right way.", "The lattice constant a, against AlScN and GaScN films: 0.8% off on 13 values (mark 1%); the changes are 31% off; 9 of 9 go the right way. This met our marks.", "The ratio c/a, against AlScN, AlBN, GaScN and ZnMgO films: 0.9% off on 20 values (mark 1.5%); the changes are 33% off; 12 of 12 go the right way. This met our marks.", "The HSE06 gap, against AlScN, AlBN, AlYN and ZnMgO films: 12% off on 13 values (mark 10%); the changes are 39% off; 7 of 8 go the right way. This missed our marks.", "The dopant's share past which rock salt is lower than wurtzite, against where it first appears in films: 33% off on 4 values (mark 25%). This missed our marks. It's 49% against 35 to 40% in AlScN, 37% against 58% in ZnMgO, and 19% against 30% in AlCrN.", "Other dopants weren't checked, nor the effects of vacancies or strain.", "VASP's r²SCAN+rVV10 differs by 1% on 7 energies (of 339 meV per formula unit on average).", "In undoped crystals, on 33 energies (of 350 meV per formula unit on average), the differences from the RPA are 3% for r²SCAN+rVV10, 5% for r²SCAN, 9% for PBEsol, 6% for LDA and 4% for HSE06.", "A doped cell's stress-free phases are searched twice, the second time harder. So a lower form may remain.", "Another quasi-random arrangement of the dopants changed 36 energies between phases by 5% on average, and 27 meV per formula unit at most."], "energy_over_the_wurtzite_phase_meV_per_formula_unit": {"layered hexagonal (held flat)": {"r²SCAN+rVV10": 252.8, "r²SCAN": 261.7, "PBEsol": 219.8, "LDA": 213.8, "HSE06": 253.3, "methods_agree_on_the_sign": "yes"}}, "lowest_of_these": {"r²SCAN+rVV10": "wurtzite", "r²SCAN": "wurtzite", "PBEsol": "wurtzite", "LDA": "wurtzite", "HSE06": "wurtzite"}, "changes": {"from": "AlN with Mg on 16.7% of the cation sites and Ti on 16.7% of the cation sites, stress-free", "the layered hexagonal (held flat) phase's energy over the wurtzite phase's, in meV per formula unit": {"r²SCAN+rVV10": 179.9, "r²SCAN": 177.2, "PBEsol": 174.6, "LDA": 181.4, "HSE06": 176.0, "methods_agree_on_the_sign": "yes"}, "the wurtzite phase's gap, in eV": {"r²SCAN+rVV10": 0.0, "r²SCAN": 0.0, "PBEsol": 0.0, "LDA": 0.0, "HSE06": 0.0, "methods_agree_on_the_sign": "too close to tell"}, "the wurtzite phase's last filled and first empty levels, in eV": {"HSE06": [0.0, 0.0]}}, "phases": {"wurtzite": {"search": "PET-MAD relaxed 17 starts, of which 17 kept this phase, and r²SCAN+rVV10 refined 1.", "r²SCAN+rVV10": {"a_A": 3.186, "c_A": 5.005, "c_over_a": 1.571, "mean_u": 0.3866, "least_and_most_buckling_of_a_column_A": [0.42, 0.65], "volume_per_cation_site_A3": 21.99, "by_element": {"Al": {"coordination": 3.9, "bond_A": 1.894, "bader_charge_e": 2.5}, "Mg": {"coordination": 3.9, "bond_A": 2.049, "bader_charge_e": 1.7}, "Ti": {"coordination": 3.9, "bond_A": 1.919, "bader_charge_e": 2.04}, "N": {"coordination": 3.8, "bond_A": 1.915, "bader_charge_e": -2.29}}, "mean_stress_in_the_plane_GPa": 0.0}, "r²SCAN": {"a_A": 3.189, "c_A": 5.016}, "PBEsol": {"a_A": 3.193, "c_A": 5.006}, "LDA": {"a_A": 3.168, "c_A": 4.959}, "gap_eV": {"r²SCAN+rVV10": 1.82, "r²SCAN": 1.82, "PBEsol": 1.56, "LDA": 1.54, "HSE06": 2.74}}, "layered hexagonal (held flat)": {"r²SCAN+rVV10": {"a_A": 3.186, "c_A": 4.406, "c_over_a": 1.383, "mean_u": 0.5, "least_and_most_buckling_of_a_column_A": [0.0, 0.0], "volume_per_cation_site_A3": 19.36, "by_element": {"Al": {"coordination": 3.7, "bond_A": 1.845, "bader_charge_e": 2.52}, "Mg": {"coordination": 4.1, "bond_A": 1.982, "bader_charge_e": 1.7}, "Ti": {"coordination": 4.0, "bond_A": 1.903, "bader_charge_e": 2.04}, "N": {"coordination": 3.7, "bond_A": 1.872, "bader_charge_e": -2.3}}, "mean_stress_in_the_plane_GPa": -29.4}, "r²SCAN": {"a_A": 3.189, "c_A": 4.421}, "PBEsol": {"a_A": 3.193, "c_A": 4.398}, "LDA": {"a_A": 3.168, "c_A": 4.348}, "gap_eV": {"r²SCAN+rVV10": 0.64, "r²SCAN": 0.66, "PBEsol": 0.38, "LDA": 0.33, "HSE06": 1.45}, "last_filled_and_first_empty_levels'_shifts_from_the_wurtzite_phase_eV": {"HSE06": [0.81, -0.48]}}}, "r²SCAN+rVV10_structure_of_the_wurtzite_phase": {"cell_A": [[9.557, 0.0, 0.0], [0.0, 11.035, 0.0], [0.0, 0.0, 10.011]], "fractional_positions": {"Al": "0.9956 0.0026 0.9995; 0.1666 0.2453 0.0033; 0.0036 0.1624 0.2514; 0.9953 0.0030 0.5038; 0.1649 0.2491 0.5044; 0.9997 0.1678 0.7503; 0.1634 0.4126 0.7463; 0.9937 0.6698 0.2559; 0.1641 0.9243 0.2515; 0.9979 0.4982 0.5088; 0.9935 0.6674 0.7446; 0.1645 0.9213 0.7485; 0.3300 0.1646 0.2540; 0.5020 0.4104 0.2535; 0.5023 0.2463 0.5047; 0.3348 0.4987 0.0038; 0.5046 0.7500 0.9935; 0.5036 0.9246 0.2558; 0.5091 0.7558 0.5042; 0.5018 0.9136 0.7510; 0.8347 0.2453 0.9963; 0.6661 0.1619 0.2540; 0.6680 0.9995 0.5025; 0.8335 0.2446 0.5034; 0.6670 0.1654 0.7464; 0.8312 0.4141 0.7472; 0.6631 0.4988 0.9956; 0.8317 0.9229 0.2550; 0.6697 0.4995 0.5054; 0.8313 0.7552 0.5046; 0.6693 0.6669 0.7514; 0.8349 0.9213 0.7525", "Mg": "0.1668 0.4106 0.2492; 0.3387 0.9977 0.9961; 0.3373 0.0015 0.4991; 0.3345 0.1629 0.7439; 0.5036 0.4148 0.7454; 0.3363 0.6721 0.7497; 0.6677 0.9986 0.9963; 0.8276 0.7568 0.9940", "Ti": "0.9992 0.4986 0.9922; 0.1626 0.7534 0.9984; 0.1622 0.7537 0.4997; 0.4999 0.2508 0.9973; 0.3362 0.6689 0.2397; 0.3312 0.4963 0.4998; 0.8347 0.4121 0.2483; 0.6702 0.6678 0.2478", "N": "0.9979 0.9998 0.1923; 0.1641 0.2379 0.1896; 0.9986 0.1667 0.4409; 0.1599 0.4190 0.4524; 0.0003 0.0043 0.6908; 0.1532 0.2545 0.6905; 0.0011 0.1691 0.9422; 0.1694 0.4158 0.9453; 0.9903 0.5089 0.1866; 0.1583 0.7521 0.1977; 0.9935 0.6625 0.4453; 0.1492 0.9121 0.4392; 0.9970 0.5002 0.6987; 0.1511 0.7551 0.6871; 0.0055 0.6606 0.9352; 0.1544 0.9122 0.9411; 0.3333 0.9976 0.2095; 0.5020 0.2481 0.1969; 0.3321 0.1828 0.4410; 0.5078 0.4167 0.4429; 0.3326 0.9834 0.7012; 0.5127 0.2442 0.6860; 0.3340 0.1782 0.9513; 0.4972 0.4208 0.9549; 0.3459 0.5031 0.1968; 0.5044 0.7542 0.1921; 0.3388 0.6711 0.4372; 0.5153 0.9106 0.4400; 0.3204 0.4970 0.6829; 0.5151 0.7501 0.6868; 0.3314 0.6658 0.9649; 0.5037 0.9024 0.9360; 0.6685 0.0015 0.2029; 0.8345 0.2469 0.1907; 0.6699 0.1668 0.4418; 0.8354 0.4146 0.4411; 0.6699 0.0003 0.6919; 0.8348 0.2504 0.6921; 0.6696 0.1780 0.9370; 0.8300 0.4139 0.9434; 0.6669 0.4950 0.1923; 0.8332 0.7538 0.2055; 0.6706 0.6640 0.4393; 0.8350 0.9175 0.4456; 0.6817 0.5065 0.6889; 0.8333 0.7524 0.6937; 0.6580 0.6569 0.9424; 0.8455 0.9248 0.9346"}}, "run_times": ["one phase's search with PET-MAD, and its r²SCAN+rVV10 relaxations in our DFT code, 2 runs (96 atoms): 108 to 246 s each on 8 vCPUs (AMD EPYC).", "one phase's r²SCAN+rVV10 relaxations in our DFT code as a clamped film, with starts and steps from PET-MAD (96 atoms): 194 s on 8 vCPUs (Intel Xeon).", "one route's r²SCAN+rVV10 relaxations and elastic bands in our DFT code, with starts and steps from PET-MAD (96 atoms): 549 s on 8 vCPUs (AMD EPYC 9755).", "r²SCAN+rVV10 single points in our DFT code, with a search for lower electronic states and Bader charges (96 atoms): 602 s on 8 vCPUs (AMD EPYC 9755).", "the phases, bands and saddle relaxed again in r²SCAN, in our DFT code, with steps from PET-MAD (96 atoms): 524 s on 8 vCPUs (AMD EPYC 9755).", "r²SCAN single points in our DFT code, with a search for lower electronic states (96 atoms): 498 s on 8 vCPUs (AMD EPYC 9755).", "the phases, bands and saddle relaxed again in PBEsol, in our DFT code, with steps from PET-MAD (96 atoms): 441 s on 8 vCPUs (AMD EPYC 9755).", "PBEsol single points in our DFT code, with a search for lower electronic states (96 atoms): 273 s on 8 vCPUs (AMD EPYC 9755).", "the phases, bands and saddle relaxed again in LDA, in our DFT code, with steps from PET-MAD (96 atoms): 371 s on 8 vCPUs (AMD EPYC 9755).", "LDA single points in our DFT code, with a search for lower electronic states (96 atoms): 195 s on 8 vCPUs (AMD EPYC 9755).", "HSE06 single points in our DFT code, with a search for lower electronic states (96 atoms): 57 s on one H100."]}